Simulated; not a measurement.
{"formula": "Ca4Nb2O9", "space_group": "P2_1/c", "property": "band gap", "method": {"name": "HSE06, without phonons or spin–orbit coupling, but for the values that name the coupling", "program": "dft"}, "notes": ["Coordinates of k are in the reciprocal axes of the conventional cell."], "structure": {"cell": {"a": 9.82, "b": 5.522, "c": 17.049, "beta": 123.98}, "sites": [["Ca", "2a", 0, 0, 0], ["Ca", "2d", 0.5, 0, 0.5], ["Ca", "4e", 0.0449, 0.0204, 0.3917], ["Ca", "4e", 0.2865, 0.5022, 0.7705], ["Ca", "4e", 0.3776, 0.0165, 0.0738], ["Nb", "4e", 0.1768, 0.5103, 0.3371], ["Nb", "4e", 0.3301, 0.5082, 0.1621], ["O", "4e", 0.0474, 0.7005, 0.7502], ["O", "4e", 0.1244, 0.616, 0.4246], ["O", "4e", 0.1714, 0.1699, 0.5515], ["O", "4e", 0.1995, 0.7019, 0.6291], ["O", "4e", 0.2232, 0.0926, 0.7342], ["O", "4e", 0.2636, 0.2096, 0.4026], ["O", "4e", 0.3798, 0.6778, 0.3989], ["O", "4e", 0.4435, 0.6183, 0.1066], ["O", "4e", 0.479, 0.2133, 0.2175]], "relaxed_in": "r²SCAN", "starting_structure": "a calculated one from the Materials Project"}, "values": {"band_gap_eV": 4.95, "gap_type": "indirect", "valence_top_at": "zone-boundary point k = (0.5, 0.5, −0.5)", "conduction_bottom_at": "Γ", "least_direct_gap_eV": 4.99, "least_direct_gap_at": "Γ", "band_gap_with_spin_orbit_eV": 4.94}, "ground_state": {"method": "r²SCAN", "program": "dft", "energy_above_hull_meV_per_atom": 0, "band_gap_eV": 3.9, "magnetic_order": "none"}, "notes_on_the_results": {"notes": ["The gap with spin–orbit coupling is HSE06's, less the 0.01 eV that the coupling takes from the gap in r²SCAN on this structure."], "on_the_method": {"known_error": "In our tests on 35 oxides of early transition metals to which it gave over 4 eV, HSE06's gap was always wider than the measured one, mostly an edge of absorption, by 1.0 eV on average."}}, "run_times": {"this_property": ["HSE06 single point with band energies (60 atoms, 8 k-points, bands at 4 k-points): 65 s on 32 vCPUs (Intel Xeon).", "r²SCAN+SOC single point with band energies (60 atoms, 16 k-points, with a search for the band edges over many further k-points): 77 s on 16 vCPUs (AMD EPYC).", "Together these used 55 vCPU-minutes.", "Of these, the runs added for a study of the band edges with spin–orbit coupling (methods run: r²SCAN+SOC) used 21 vCPU-minutes.", "A calculation may also rest on runs that weren't added for it."]}}